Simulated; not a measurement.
{"material": "amorphous Ta₉₄Si₆ oxide", "family": "optical oxide films and glasses", "design": {"base": "Ta", "second": "Si", "second_percent": 6, "third": null, "third_percent": 0, "fourth": null, "fourth_percent": 0}, "nominal_atomic_percent": {"O": 71.18, "Si": 1.73, "Ta": 27.09}, "method": "One cell of this glass, which learned potentials quenched from the melt and DFT then relaxed. One cell's values scatter about the glass's. Springs kept the hot anions from pairing. So fast a quench leaves more disorder than a real glass has, and the composition may really crystallise or unmix. VASP then calculated the cells in r²SCAN+rVV10 at one k-point, without spin. A cell counts as relaxed if no force is over 0.15 eV/Å. A learned potential proposes how the ions follow a strain or a field, and directions in which it slides are pinned. That can leave one cell's modulus a fifth too high. The moduli are Voigt's averages, an upper bound. Neighbours are counted within 1.32 times the cation's usual distance to its three nearest anions, and their means are over the cations. The mean bond length averages each kind of bond's median. The formation energy is from the elements' crystals and molecules, whose runs had their own cutoff and k-meshes, with no correction. The electrons' responses are plain r²SCAN's. The spectrum is of independent electrons on a finer mesh, with the empty bands raised by HSE06's shift. Tauc's line is fitted where α is 30,000 to 200,000 per cm, and no gap is given where it ends well below the cells' lowest transitions. The index is at 633 nm, from ε∞ in a finite field, with that spectrum's dispersion.", "check_against_measurements": {"summary": "Against measurements on dense films and bulk glasses of oxides and oxynitrides, this method's mean error, and its root-mean-square error in a change, were: density 1% low and 5% (45 cases); Young's modulus 18% low and 21% (29 cases); index 1% high and 3% (34 cases); dielectric constant κ 3% low and 37% (76 cases); Tauc gap 13% low and 23% (31 cases, and 1 with no value). Over amorphous materials of all sorts, they were 1% high and 2% for 50 bond lengths, and 1% high and 13% for 53 coordination numbers. No formation energy or thermal conductivity was compared.", "properties": {"density": {"bar": "met", "least_change_taken_as_resolved": "12%"}, "Young's modulus": {"bar": "missed, with an error in a change of 21% (23% among films), against a bar of 11% and 64% for predicting no change", "least_change_taken_as_resolved": "26%"}, "refractive index": {"bar": "missed, with an error in a change of 4.1% among films, against a bar of 3.5% and 19% for predicting no change", "least_change_taken_as_resolved": "7%"}, "dielectric constant κ": {"bar": "missed, with an error in a change of 37% (45% among films), against a bar of 15% and 90% for predicting no change", "least_change_taken_as_resolved": "57%"}, "Tauc gap": {"bar": "missed, with an error in a change of 23%, against a bar of 9% and 39% for predicting no change", "least_change_taken_as_resolved": "26%"}, "mean bond length": {"bar": "missed, with an error in a change of 2.7% among films, against a bar of 2% and 22% for predicting no change", "least_change_taken_as_resolved": "4%"}, "mean coordination number": {"bar": "missed, with an error in a change of 13% (15% among films), against a bar of 10% and 69% for predicting no change", "least_change_taken_as_resolved": "17%"}}}, "atoms_in_the_cell": {"O": 69, "Si": 2, "Ta": 26}, "density_g_per_cm3": 7.06, "youngs_modulus_gpa": 87.571, "mean_coordination": 5.5, "mean_bond_length_angstrom": 1.93, "formation_energy_ev_per_atom": -3.023, "static_dielectric_constant": 16.769, "refractive_index": 2.052, "tauc_gap_ev": 4.846, "bulk_modulus_gpa": 52.841, "shear_modulus_gpa": 35.779, "electronic_dielectric_constant": 4.044, "hse06_gap_between_levels_at_gamma_ev": 4.792, "failures": [], "structure_from_the_learned_potential": {"cubic_cell_side_angstrom": 11.209, "positions_angstrom": {"O": [[5.853, 4.546, 11.124], [8.116, 4.349, 9.256], [6.29, 6.354, 9.116], [8.325, 6.9, 5.433], [2.381, 6.306, 6.566], [7.762, 1.477, 9.193], [10.332, 7.158, 0.921], [7.965, 4.222, 4.592], [8.051, 8.489, 2.194], [1.686, 11.152, 4.455], [4.028, 0.112, 9.542], [1.766, 6.477, 9.29], [2.067, 0.113, 0.314], [0.74, 4.966, 2.034], [1.953, 0.983, 7.935], [5.795, 9.423, 6.449], [3.452, 8.006, 5.027], [9.372, 4.808, 6.891], [6.416, 10.291, 9.071], [9.595, 8.883, 6.645], [5.503, 5.575, 5.002], [5.92, 9.374, 0.115], [4.741, 8.439, 8.892], [3.976, 4.897, 9.239], [3.186, 3.556, 7.168], [0.678, 4.487, 8.081], [3.476, 5.82, 3.306], [10.201, 2.71, 8.718], [5.95, 3.796, 7.346], [4.243, 2.412, 0.955], [7.547, 8.219, 7.855], [10.569, 3.788, 4.688], [3.02, 9.89, 7.201], [6.348, 8.159, 4.349], [0.35, 0.373, 9.856], [1.612, 2.471, 3.889], [5.228, 2.845, 4.971], [5.284, 0.902, 7.525], [3.187, 5.052, 0.778], [8.326, 8.366, 10.15], [5.276, 2.715, 9.597], [1.365, 7.383, 3.39], [3.825, 1.038, 3.121], [3.218, 1.268, 5.709], [0.283, 1.213, 2.012], [8.174, 10.247, 5.22], [10.07, 0.863, 4.331], [9.54, 10.184, 0.83], [10.735, 5.122, 10.709], [10.116, 6.654, 8.78], [5.997, 10.692, 2.522], [1.695, 7.275, 0.543], [9.742, 1.287, 0.044], [11.147, 6.48, 5.499], [2.432, 2.737, 10.181], [6.205, 0.88, 0.285], [9.921, 3.307, 2.149], [9.652, 5.895, 3.123], [6.154, 5.351, 2.452], [0.522, 9.571, 1.618], [6.421, 2.571, 2.732], [0.899, 9.177, 5.837], [8.212, 5.141, 0.839], [10.273, 9.157, 3.798], [9.363, 10.517, 8.765], [4.707, 7.972, 2.367], [11.082, 0.08, 6.626], [6.405, 7.074, 0.423], [11.099, 8.698, 9.749]], "Si": [[6.662, 5.562, 0.924], [2.628, 1.239, 4.151]], "Ta": [[4.734, 7.088, 4.088], [2.396, 5.158, 8.011], [4.792, 9.995, 7.872], [9.986, 4.65, 8.594], [9.59, 5.485, 5.03], [5.368, 1.264, 2.008], [0.112, 11.189, 0.685], [4.644, 2.509, 6.697], [6.062, 0.906, 9.655], [1.749, 11.056, 6.421], [9.666, 1.099, 9.465], [10.076, 10.307, 5.261], [1.516, 7.522, 5.252], [0.346, 6.983, 10.393], [6.26, 8.943, 1.879], [9.446, 8.65, 8.62], [3.9, 3.775, 10.907], [7.521, 8.565, 5.912], [10.916, 2.346, 3.531], [9.991, 8.765, 1.922], [6.46, 8.179, 9.845], [2.299, 0.898, 9.827], [10.008, 5.047, 1.443], [6.285, 4.511, 9.069], [6.293, 4.157, 3.998], [2.104, 6.169, 2.02]]}}, "structure_relaxed_by_dft": {"cubic_cell_side_angstrom": 11.132, "positions_angstrom": {"O": [[5.867, 4.411, 11.045], [8.124, 4.291, 9.24], [6.29, 6.27, 9.066], [8.22, 6.873, 5.316], [2.419, 6.295, 6.468], [7.697, 1.474, 9.043], [10.275, 7.095, 0.857], [7.926, 4.19, 4.583], [7.97, 8.307, 2.126], [1.618, 11.101, 4.422], [4.01, 0.077, 9.509], [1.816, 6.511, 9.192], [2.04, 0.132, 0.347], [0.807, 4.984, 1.967], [2.021, 1.038, 7.89], [5.684, 9.253, 6.379], [3.408, 8.09, 5.009], [9.305, 4.841, 6.854], [6.362, 10.147, 9.018], [9.492, 8.814, 6.581], [5.516, 5.602, 5.055], [5.81, 9.277, 0.178], [4.669, 8.317, 8.849], [3.994, 4.873, 9.185], [3.188, 3.547, 7.115], [0.72, 4.495, 8.006], [3.393, 5.725, 3.466], [10.168, 2.684, 8.54], [5.981, 3.727, 7.266], [4.235, 2.33, 0.913], [7.484, 8.128, 7.789], [10.531, 3.801, 4.661], [2.92, 9.79, 7.208], [6.271, 8.169, 4.168], [0.366, 0.368, 9.75], [1.642, 2.496, 3.802], [5.132, 2.831, 4.945], [5.253, 0.794, 7.451], [3.31, 5.048, 0.845], [8.248, 8.29, 10.108], [5.18, 2.646, 9.461], [1.342, 7.397, 3.345], [3.822, 0.984, 3.098], [3.184, 1.25, 5.667], [0.226, 1.14, 2.023], [8.08, 10.233, 5.224], [9.955, 0.914, 4.336], [9.398, 10.145, 0.905], [10.709, 5.082, 10.581], [10.088, 6.645, 8.718], [5.985, 10.572, 2.532], [1.755, 7.268, 0.534], [9.647, 1.277, 11.1], [11.062, 6.487, 5.48], [2.36, 2.773, 10.144], [6.239, 0.853, 0.278], [9.897, 3.303, 2.112], [9.643, 5.906, 3.084], [6.08, 5.288, 2.454], [0.497, 9.44, 1.509], [6.398, 2.551, 2.743], [0.813, 9.174, 5.812], [8.175, 5.116, 0.838], [10.164, 9.146, 3.768], [9.265, 10.426, 8.686], [4.524, 7.811, 2.331], [10.976, 0.156, 6.642], [6.29, 6.973, 0.441], [11.023, 8.696, 9.701]], "Si": [[6.613, 5.47, 0.931], [2.61, 1.231, 4.101]], "Ta": [[4.648, 7.055, 4.118], [2.43, 5.174, 7.939], [4.713, 9.871, 7.823], [9.961, 4.609, 8.548], [9.525, 5.464, 4.991], [5.383, 1.221, 2.006], [0.056, 11.093, 0.645], [4.617, 2.459, 6.69], [6.025, 0.852, 9.577], [1.72, 11.022, 6.4], [9.603, 1.08, 9.304], [9.996, 10.294, 5.247], [1.496, 7.532, 5.207], [0.394, 6.991, 10.319], [6.16, 8.784, 1.957], [9.351, 8.543, 8.553], [3.883, 3.736, 10.835], [7.453, 8.521, 5.857], [10.858, 2.352, 3.503], [9.89, 8.677, 1.921], [6.376, 8.101, 9.841], [2.296, 0.913, 9.796], [9.986, 5.048, 1.397], [6.288, 4.434, 9.004], [6.232, 4.146, 4.026], [2.183, 6.174, 2.019]]}}, "run_times": ["melt and quench on the learned potential PET-MAD-S 1.6 (with VASP's single points, to correct its pressure), 6 runs (97 to 101 atoms): 3,258 to 7,306 s each on 4 vCPUs (AMD EPYC, Intel Xeon).", "r²SCAN+rVV10 relaxation in VASP, 6 runs (97 to 101 atoms): 617 to 2,786 s each on 16 vCPUs (AMD EPYC).", "r²SCAN response to a field in VASP, 4 runs (97 to 101 atoms): 1,074 to 2,690 s each on 16 vCPUs (AMD EPYC, Intel Xeon).", "r²SCAN+rVV10 force constants in VASP, 4 runs (97 to 101 atoms): 680 to 1,080 s each on 16 vCPUs (AMD EPYC).", "r²SCAN+rVV10 elastic constants in VASP, 6 runs (97 to 101 atoms): 853 to 3,107 s each on 16 vCPUs (AMD EPYC, Intel Xeon).", "HSE06 levels in VASP, 4 runs (97 to 101 atoms): 245 to 391 s each on 16 vCPUs (AMD EPYC).", "r²SCAN optical spectrum in VASP, 4 runs (97 to 101 atoms): 595 to 888 s each on 16 vCPUs (AMD EPYC, Intel Xeon)."]}